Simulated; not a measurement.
{"formula": "Cs3AmF7", "space_group": "Cm", "property": "magnetic ordering temperature, exchange couplings and magnons", "method": {"name": "r²SCAN fit to collinear orders' energies, with a classical Monte Carlo", "program": "The DFT code and UppASD 6.0.2", "known_error": "Our tests had too few crystals with such spins to give its error."}, "notes": ["These values belong to the calculated collinear order, which may well not be the real one, and another order would have others.", "The couplings are from the energies of collinear orders, with the relaxed crystal held. 10 runs were made, in cells of up to 22 atoms. The k-meshes have 18 to 27 points.", "The remaining notes are on the crystal's structure and ground state.", "Nearly all the compounds of Am from which the hull is built are copies of like elements' compounds, so a missing competing phase is likelier than usual.", "A partly filled 5f shell has several states in r²SCAN, and a calculation can end in one that is up to 0.1 eV per atom above the lowest, with another gap and another ranking of the magnetic orders. In our tests against measurement, r²SCAN bound trivalent americium too weakly, by about 0.8 eV for each Am atom, and tetravalent by 0.4. So it can make americium divalent where it really isn't.", "r²SCAN puts the filled 5f levels of americium too high and the empty ones too low, so the real gap may be much wider than r²SCAN's, as it was by 1.5 to 2 eV in our tests of three dioxides.", "With spin–orbit coupling a gap in r²SCAN is usually too narrow, so it needn't be nearer the real one than the gap without.", "r²SCAN can choose the wrong magnetic order, or give one to a crystal that really has none."], "caution": "The crystal's structure or ground state is in some doubt; see the notes after the results.", "values": {"curie_temperature_K": null}, "structure": {"cell": {"a": 9.84, "b": 9.039, "c": 7.503, "beta": 129.45}, "sites": [["Cs", "2a", 0, 0, 0], ["Cs", "4b", 0.0147, 0.2656, 0.5677], ["Am", "2a", 0.5518, 0, 0.1145], ["F", "2a", 0.3779, 0, 0.1974], ["F", "2a", 0.705, 0, 1.0011], ["F", "2a", 0.8232, 0, 0.4801], ["F", "4b", 0.1196, 0.2737, 0.2722], ["F", "4b", 0.3845, 0.1597, 0.831]], "relaxed_in": "r²SCAN", "starting_structure": "a guess, made by putting other elements into another crystal's structure, with its cell estimated from like compounds, by learned potentials and a fit to DFT's volumes"}, "ground_state": {"method": "r²SCAN", "program": "dft", "energy_above_hull_meV_per_atom": 9, "magnetic_order": "ferromagnetic", "kind_of_order_is_decided_in_this_method": false}, "notes_on_the_results": {"notes": ["Because of the f moments of Am, none of the figures below is given as a value.", "They are fitted to E = −Σ J e·e over pairs of unit vectors, so a positive J favours parallel spins. There are 5 couplings, out to 9.0 Å, which take in those of longer bonds. They have as many terms as there are energies, so nothing tests the fit. The spins are Am 5.0 μB, by the orders' net moments. Spin–orbit coupling is left out, and the functional describes the f moments of Am badly, so what follows may be far from the truth.", "No coupling reaches 0.01 meV, so its spins are as good as free, and there are no values.", "The remaining notes are on the crystal's structure and ground state.", "The crystal lies 9 meV per atom above another structure of this formula, one built by analogy with a form of Na₃CeF₇, in space group Cm too but with its atoms arranged differently.", "The ground state's moments on americium are the spins alone, without the orbital moments that spin–orbit coupling brings. The real moments on americium, and their order, may be quite different, or they may vanish.", "The magnetic order is undecided, since the lowest states are too close to rank with confidence."]}, "run_times": {"this_property": ["r²SCAN single point, 4 runs (22 atoms, 18 k-points, spin-polarised): 83 s to 2.1 min each on 4 vCPUs (Intel Xeon), summing to 6.9 min.", "r²SCAN single point, 6 runs (22 atoms, spin-polarised): from 31 s (3×3×3 k-mesh) to 69 s (24 k-points) on 16 vCPUs (Intel Xeon), summing to 4.9 min.", "Together these used 1.8 vCPU-hours."]}}